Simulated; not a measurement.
{"formula": "Ti4CoRh3", "space_group": "P4/mmm", "property": "magnetic moments under pressure", "method": {"name": "r²SCAN, from cells of slightly less and more volume with the shape and atoms relaxed, at 0 K", "program": "dft", "known_error": "In our tests of r²SCAN on three strongly magnetic metals, the net moment's fall with pressure was within 12% of the measured one in two of them, but three times too small in YFe₂, and in 29 crystals whose d ln m/d ln V was 1 or more, another meta-GGA found no magnetic order in half, and typically differed by a factor of two in the rest."}, "notes": ["The remaining notes are on the crystal's structure and ground state.", "r²SCAN puts the magnetic metals Cr, Fe and Co too low in energy beside many of their compounds, so one that has been made can seem unstable, most of all where that element is among its competing phases.", "r²SCAN can give a metal moments that are too large, or that the real one lacks, and can choose the wrong order."], "values": {"log_moment_slope_with_log_volume": 2.93, "hydrostatic_bulk_modulus_GPa": 193}, "structure": {"cell": {"a": 2.976, "c": 12.991}, "sites": [["Ti", "2g", 0, 0, 0.1153], ["Ti", "2g", 0, 0, 0.371], ["Co", "1c", 0.5, 0.5, 0], ["Rh", "1d", 0.5, 0.5, 0.5], ["Rh", "2h", 0.5, 0.5, 0.2403]], "relaxed_in": "r²SCAN", "starting_structure": "a calculated one from the Alexandria database"}, "ground_state": {"method": "r²SCAN", "program": "dft", "energy_above_hull_meV_per_atom": 16, "magnetic_order": "ferromagnetic"}, "notes_on_the_results": {"notes": ["With 2% less and more volume (steps of 0.02 in ln V), and the shape and atoms relaxed, in the same magnetic order, the pressure changes by +4.04 and −3.70 GPa, which is a bulk modulus of 193 GPa. Each 1% of volume changes a by 0.37% and c by 0.26%.", "The integral of the spin density's size, which is 0.31 μB per atom, changes by −5.49% when squeezed and by +6.22% when stretched, so d ln m/d ln V is 2.93. The net moment changes by +0.062 and −0.078 μB per formula unit."]}, "run_times": {"this_property": ["r²SCAN relaxation in a fixed cell, 7 runs (8 atoms, 864 k-points, spin-polarised): from 15 s (1 step) to 29 s (3 steps) on 16 vCPUs, summing to 2.7 min."]}}